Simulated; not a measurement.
{"formula": "Sr3CaCu4O8", "space_group": "Pmmm", "property": "surface energy and band edges", "of": {"face": "(0 0 1)", "terminations": ["SrO, with CuO at 1.98 Å and CaO at 3.85 Å beneath it as cut", "CuO, with SrO at 1.97 Å, CuO at 3.93 Å, SrO at 5.89 Å, CuO at 7.87 Å and CaO at 9.75 Å beneath it as cut"]}, "method": {"name": "r²SCAN on a slab, with HSE06 for the band edges that are marked so", "program": "dft", "known_error": "Magnets with a gap are untested, and on ten faces of other crystals ionisation energies were on average 0.8 eV too low in r²SCAN and 0.4 eV off in HSE06, and up to 1.7 and 1.1 too low."}, "notes": ["The slab was started in the crystal's magnetic order, and no other was tried at the face.", "The band edges given are the crystal's own.", "The surface stress is rough: in our test on one face of a metal, it went from 0.8 to 1.9 N/m with the mesh and the thickness.", "The moments are sizes, for each element's outermost atoms, however deep those lie. Each is within a sphere whose radius is about 0.4 of its atom's shortest bond, so a change in that bond at the face changes the value by that alone.", "The cut breaks 15.2 Sr–O (2.59 Å) and 7.6 Cu–O (1.96 Å) bonds per nm², for the two new faces together.", "The slab's two sides differ, so its energy and stress are their means, and any pair of numbers is in the order of the terminations.", "The slab's atoms weren't shaken in DFT, so any distortion that orders the orbitals at the face may have been missed. In our tests with a U on six faces whose ions have a choice of orbitals, shaking lowered two surface energies, by 12 and 23%.", "The slab is bare and stoichiometric. A learned potential (PET-OMat) chose its cut and starting positions, from which r²SCAN relaxed it, with its middle held. A reconstruction may have been missed.", "The remaining notes are on the crystal's structure and ground state.", "r²SCAN can choose the wrong magnetic order, or give one to a crystal that really has none."], "caution": "Some of these results are doubtful; see the notes after them.", "structure": {"cell": {"a": 3.372, "b": 3.901, "c": 15.558}, "sites": [["Sr", "1a", 0, 0, 0], ["Sr", "2q", 0, 0, 0.2527], ["Ca", "1c", 0, 0, 0.5], ["Cu", "2t", 0.5, 0.5, 0.1262], ["Cu", "2t", 0.5, 0.5, 0.3777], ["O", "1f", 0.5, 0.5, 0], ["O", "1h", 0.5, 0.5, 0.5], ["O", "2s", 0.5, 0, 0.1266], ["O", "2s", 0.5, 0, 0.3818], ["O", "2t", 0.5, 0.5, 0.2524]], "relaxed_in": "r²SCAN", "starting_structure": "a calculated one from the Materials Project", "slab": {"atoms": 64, "thickness_A": 31.1, "surface_cell": {"a": 5.16, "b": 5.16, "gamma": 98.3}}}, "values": {"mean_surface_energy_J_per_m2": 1.2, "ionisation_energy_eV": [2.64, 6.04], "electron_affinity_eV": [2.52, 5.92], "ionisation_energy_hse06_eV": [3.89, 6.35], "electron_affinity_hse06_eV": [1.71, 4.17], "work_function_eV": [2.54, 5.94], "mean_tensile_surface_stress_averaged_over_directions_N_per_m": 2.5, "outer_atoms_move_out_from_slab_middle_A": [{"Sr": -0.1, "O": -0.01}, {"Cu": -0.07, "O": 0.02}], "moment_within_spheres_of_topmost_atoms_μB": [{"Cu": 0.44}, {"Cu": 0.43}], "their_moment_within_spheres_in_the_crystal_μB": [{"Cu": 0.46}, {"Cu": 0.46}]}, "ground_state": {"method": "r²SCAN", "program": "dft", "energy_above_hull_meV_per_atom": 17, "magnetic_order": "antiferromagnetic"}, "notes_on_the_results": {"notes": ["The slab has next to no gap. That may be because its faces have states of their own or charge passes between them, but also because its d or f electrons have filled other orbitals than in the crystal, so all its values are doubtful.", "HSE06 was run on a mesh that is coarse for a slab with no gap, so its band edges are less sure.", "HSE06 changes the step in potential across the face by 0.6 eV, far more than usual, so its band edges are less sure.", "Another cut of this face gives 1.19 J/m², as the mean of its two sides.", "The remaining notes are on the crystal's structure and ground state.", "Without a U, the gap in r²SCAN of a compound with moments on an open d shell can be several times too narrow."]}, "run_times": {"this_property": ["The learned potential PET-OMat, first guess at the structure, which DFT may not use (32 atoms): 11 s on 4 vCPUs (AMD EPYC).", "The learned potential PET-OMat, screening and relaxations of candidate slabs, 6 runs: from 14 s (at most 96 atoms) to 7.2 min (at most 195 atoms, 8 faces) on 16 vCPUs (AMD EPYC), summing to 18 min.", "r²SCAN single point, 29 runs (spin-polarised): from 16 s (32 atoms, 16 k-points, cell with vacuum) to 19 min (224 atoms, 6 k-points, cell with vacuum) on 16 vCPUs (AMD EPYC), summing to 2.2 h.", "r²SCAN single point (224 atoms, 22 k-points, spin-polarised, cell with vacuum): 17 min on 32 vCPUs (Intel Xeon).", "r²SCAN relaxation in a fixed cell, 16 runs (spin-polarised, cell with vacuum): from 32 s (32 atoms, 25 k-points, 5 steps) to 26 min (160 atoms, 5 k-points, 7 steps) on 16 vCPUs, summing to 88 min.", "r²SCAN relaxation in a fixed cell (224 atoms, 5 k-points, spin-polarised, cell with vacuum, 6 steps): 13 min on 32 vCPUs (AMD EPYC).", "r²SCAN single point with band energies, 6 runs (spin-polarised): from 16 s (32 atoms, 50 k-points, bands at 1 k-point) to 46 min (224 atoms, 6 k-points, bands at 14 k-points, cell with vacuum) on 16 vCPUs (AMD EPYC), summing to 97 min.", "r²SCAN single point with band energies (32 atoms, 16 k-points, bands at 1 k-point, spin-polarised): 26 s on 4 vCPUs (AMD EPYC).", "HSE06 single point with band energies (32 atoms, 16 k-points, bands at 6 k-points, spin-polarised): 64 s on 16 vCPUs (AMD EPYC).", "HSE06 single point, 4 runs (spin-polarised, cell with vacuum): from 2.8 min (32 atoms, 16 k-points) to 24 min (96 atoms, 6 k-points) on 16 vCPUs (AMD EPYC), summing to 53 min.", "Together these used 119 vCPU-hours.", "These runs were for 6 cuts of its faces together."]}}